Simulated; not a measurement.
{"formula": "Na2MnGeBr6", "space_group": "R3", "property": "effective masses", "method": {"name": "r²SCAN+U+rVV10 without spin–orbit coupling or phonons, as the bare bands' conductivity masses, averaged over each edge's carriers at 300 K", "program": "The DFT code and BoltzTraP2 26.3.1", "known_error": "We have no test on magnets, whose masses depend strongly on the functional and the U."}, "notes": ["A carrier's mass is the harmonic mean over directions.", "The distance to the next band is the least at one k-point, among the states within 0.1 eV of the edge.", "The masses are averaged over magnetic domains.", "The moments are held in their order, which a real crystal may have lost at 300 K. Another order, even of nearly the same energy, can halve or double a heavy mass.", "These masses can depend strongly on the U, and with the same U two codes differed by a quarter in one of our tests. Real carriers in such a crystal may hop as small polarons, which are left out.", "The remaining notes are on the crystal's structure and ground state.", "In our tests on five chlorides and bromides, the gap in r²SCAN with a U was up to 1.5 eV too narrow.", "r²SCAN+U+rVV10 can choose the wrong magnetic order, or give one to a crystal that really has none."], "structure": {"cell": {"a": 7.108, "c": 19.017}, "sites": [["Na", "3a", 0, 0, 0], ["Na", "3a", 0, 0, 0.4957], ["Mn", "3a", 0, 0, 0.6951], ["Ge", "3a", 0, 0, 0.1967], ["Br", "9b", 0.0008, 0.3679, 0.434], ["Br", "9b", 0.0439, 0.6957, 0.2708]], "relaxed_in": "r²SCAN+U+rVV10 (U = 1.7 eV on Mn)", "starting_structure": "a calculated one from the Alexandria database"}, "values": {"electron_mass_mₑ": 1.4, "electron_masses_by_direction_mₑ": {"in the ab plane": 1.7, "along c": 1.1}, "electron_density_of_states_mass_mₑ": 3.0, "effective_density_of_conduction_states_at_300_K_per_cm3": 1.3e+20, "distance_to_the_next_conduction_band_of_its_spin_eV": 0.2, "hole_mass_mₑ": 2.2, "hole_masses_by_direction_mₑ": {"in the ab plane": 2.4, "along c": 2.0}, "hole_density_of_states_mass_mₑ": 2.1, "effective_density_of_valence_states_at_300_K_per_cm3": 7.6e+19, "distance_to_the_next_valence_band_of_its_spin_eV": 0.17}, "ground_state": {"method": "r²SCAN+U+rVV10", "program": "dft", "energy_above_hull_meV_per_atom": 39, "magnetic_order": "antiferromagnetic"}, "notes_on_the_results": {"notes": ["The magnetic cell is twice as large as the crystal's primitive cell. That folds the bands, so the next band can be the same one, brought from another wavevector."]}, "run_times": {"this_property": ["r²SCAN+U+rVV10 single point with band energies, 5 runs (20 atoms, 100 k-points, spin-polarised): from 64 s (bands at 56 k-points) to 4.5 min (bands at 320 k-points) on 16 vCPUs (Intel Xeon), summing to 15 min.", "BoltzTraP2, band interpolation and Boltzmann transport (20 atoms, 12 bands, 572 irreducible k-points): 6 s on 4 vCPUs (AMD EPYC).", "Together these used 4.1 vCPU-hours."]}}